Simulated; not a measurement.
{"subject": "Zn₂SnO₄ with Mo on 12.5% of the Sn sites (1.5×10²¹ cm⁻³)", "series": ["Dopants on 12.5% of the Sn sites of Zn₂SnO₄ (1.5×10²¹ cm⁻³)", "Mo on Sn in Zn₂SnO₄"], "host": {"name": "Zn₂SnO₄", "space_group": "P4_122", "conventional_vectors_ang": {"a": [6.133, 0.0, 0.0], "b": [0.0, 6.133, 0.0], "c": [0.0, 0.0, 8.615]}, "about": "Its lattice was relaxed beforehand in our DFT code, with r²SCAN. It's an inverse spinel with its octahedral Zn and Sn ordered.", "conduction_edge_at": "Γ", "valence_edge_at": "0.56 of the way from Γ to Z"}, "cell": {"about": "One neutral dopant in a periodic cell with the undoped lattice, so the dopants form an ordered array, all of them substitutional, with no pairs, clusters or compensating defects. It doesn't show whether so much can be dissolved, or how much of it would be active in a real sample. In particular, one neutral dopant can't form a negative DX centre by taking another's electron.", "formula": "Zn16Sn7O32Mo", "nearest_dopants_apart_ang": 8.7, "vectors_ang": [[6.133, 6.133, 0.0], [-6.133, 6.133, 0.0], [0.0, 6.133, 8.615]]}, "structure": {"method": "r²SCAN in VASP 6.6.1 (our patched build), on a k-mesh of 3×3×3, through Γ, with our own optimiser. PBEsol first relaxed 6 starts with no symmetry in a cell of 56 atoms: the dopant on its site, with its neighbours moved out or in, with a bond broken in either of two ways, and shaken. r²SCAN then relaxed the lowest few there, each with the symmetry that it nearly had, and the best once more with no symmetry and a bond stretched. That search was repeated in a cell of 28 atoms, where free electrons cost more, and its best form, if new, was tried too. A form with less symmetry is taken only if it's lower by about 0.03 eV. In r²SCAN, a dopant whose valence differs from the replaced atom's began with a moment, and unless one is given lost it, or was lower without it. A hybrid's own relaxation, which wasn't run, might trap a carrier that this leaves free.", "known_error": "The search can miss a lower form for a dopant with two or more spare electrons. ", "site": "Sn site, beside 6 O", "point_group": "2", "keeps_the_site's_symmetry": true, "dopant's_move_ang": 0.02, "bonds_ang": ["O 1.971", "O 1.971", "O 2.084", "O 2.084", "O 2.100", "O 2.100"], "moment_bohr_magnetons": 2.0, "the_replaced_atom's_bonds_ang": ["O 2.035", "O 2.035", "O 2.080", "O 2.080", "O 2.112", "O 2.112"], "atoms_near_the_dopant_ang": ["Mo 0.000 0.000 0.000", "O 1.449 -1.337 0.027", "O -1.449 -1.337 -0.027", "O 1.434 1.510 0.082", "O -1.434 1.510 -0.082", "O 0.156 0.131 2.090", "O -0.156 0.131 -2.090", "Zn -3.058 -0.024 0.000", "Zn 3.058 -0.024 0.000", "Zn 1.663 -1.404 2.164", "Zn -1.663 -1.404 -2.164", "Sn 1.613 1.642 2.152", "Sn -1.613 1.642 -2.151", "Zn 1.514 -2.975 -1.093", "Zn -1.514 -2.975 1.093", "Zn -1.494 0.134 3.220", "Zn 1.494 0.135 -3.220", "O 3.004 0.148 2.074", "O -3.004 0.148 -2.074", "Zn -1.514 3.157 1.072", "Zn 1.514 3.157 -1.072", "O -0.138 -2.993 -2.239", "O 0.138 -2.993 2.239", "O 3.116 0.153 -2.083", "O -3.116 0.153 2.083", "O 0.130 3.141 2.237", "O -0.131 3.141 -2.237"]}, "lattice_strain": {"method": "r²SCAN in VASP 6.6.1 (our patched build): the doped cell's stress, less the undoped cell's and corrected for the plane waves' cutoff and the forces left on its atoms, over the host's stiffness. This is the strain that would free the cell, to first order, averaged over the dopant's orientations. It includes the free carriers' own effect. The bands below are at the undoped lattice, and the gap's further change is the undoped host's under this strain, in r²SCAN.", "known_error": "Against measured lattices, for 17 dopants in Si, Ge, diamond, GaAs, GaSb and two oxides, the median error in the strain over the dopants' density was 0.25 Å³, or 9%, with every sign right, which passed our check. In those oxides, Nb's in SrTiO₃ was 1% too large, and Sn's in In₂O₃ 37% too small. It has no layered host.", "mean_linear_strain_percent": -0.085, "by_axis_percent": {"across c": -0.203, "along c": 0.152}, "linear_strain_over_the_dopants'_density_ang3": -0.55, "gap's_further_change_eV": 0.003}, "bands": {"method": "Each method is a self-consistent run in VASP 6.6.1 (our patched build) on the structure above, with a Gaussian smearing of 0.08 eV and no spin–orbit coupling. Our own script unfolds its orbitals by projecting them on the host's Bloch states. A doped cell's band edge is where most of the weight of the host's edge state has gone, so the dopant's own states may lie in the gap beyond it. Where the dopant splits degenerate states, an edge or valley is the mean of those that fold onto one k-point of the cell. Changes are from the same cell with no dopant, and an edge's own shift is against the mean potential at the cores of the host's atoms beyond the dopant's neighbours. A share on an atom is that of the weight within all the atoms' spheres. Carriers count as free where over half of their orbital (or 35%, if that gives a whole number of them) lies on the host's few states nearest the edge, or nearly all on its nearest dozen, and the edge itself holds some. Two filled orbitals that share one such state evenly count as one. The plane waves reach 430 eV, with the PAW files Mo_sv, O_GW, Sn_d and Zn_GW. The array folds host states near the conduction edge onto each other, and the dopant's self-consistent potential mixes them. The scattering potential is the root-mean-square matrix element between those that first become nearly level, about 1.69 eV from the edge and 0.81 Å⁻¹ apart, times the cell's volume. Where a second band is nearly level at the same wavevector, the mean includes the element with it too, which may be zero by symmetry. In the Born approximation the rate of scattering between them goes as its square. It isn't a mobility, and says nothing of scattering between other states. It's left out where the dopant mixes them strongly with further levels. Levels are from the doped cell's valence edge, and their ranges are over the k-points that were run. The dopant's own are the states with over a quarter of their weight on it, within the energies that were looked at.", "known_error": "Which of a dopant's carriers are bound, and its own levels, weren't checked against measurements, and one dopant in a cell can't be a mixture of charge states. Mo on 6.25% of In₂O₃'s In sites has no free electrons here in HSE06, though measured Mo-doped films have 2 to 5×10²⁰ cm⁻³. In our tests on F in ZnO and Al in Si, a cutoff of 620 eV with finer grids moved the meta-GGAs' change of gap, Fermi level and mass by at most 1%. For Al in 54 atoms of Si, a finer k-mesh moved HSE06's by 3%, 1% and under 1%. The array's shape matters. For 147 dopants in two shapes of cell, scaled to one concentration, r²SCAN's change of gap differed by a median of 0.012 eV (28% of it), and for one in ten by over 0.04 eV, or more than its own size. ", "HSE06, a screened hybrid": {"k_mesh": "2×2×2, shifted off Γ", "spin": "It was started with a moment, and the array's moments are all parallel. An edge's level is the two spins' mean.", "outcome": "It gives no free carriers.", "moment_bohr_magnetons": {"cell": 2.0, "in_the_dopant's_sphere": 1.71, "in_its_neighbours'": 0.07}, "undoped_gap_eV": 3.226, "gap_change_eV": 0.163, "conduction_edge": {"shift_eV": 0.155, "weight_kept_percent": 96, "on_the_dopant_percent": 1.1, "minority_spin_over_majority_eV": 0.016}, "valence_edge": {"shift_eV": -0.008, "weight_kept_percent": 97, "on_the_dopant_percent": 0.3, "split_in_the_majority_spin_between": [{"shift_eV": -0.092, "weight_percent": 19}, {"shift_eV": 0.002, "weight_percent": 77}], "minority_spin_over_majority_eV": 0.019}, "gap_between_the_cell's_filled_and_empty_bands_at_the_k_points_run_eV": 1.505, "conduction_band_at_the_level_that_one_electron_for_each_dopant_would_reach": {"slope_over_the_undoped_band's": 0.91, "with_only_the_seven_nearest_put_down_to_the_array": 0.9, "with_the_array's_own_slowing": 0.86, "weight_kept_percent": 84, "on_the_dopant_percent": 8.1, "mostly_in_its_shell": "d", "on_the_replaced_atom_when_undoped_percent": 3.0}, "impurity_bands_in_the_gap": [{"spin": "majority", "mean_eV": 1.79, "range_eV": [1.7, 1.88], "filled_percent": 100, "on_the_dopant_percent": 71, "on_its_neighbours_percent": 18, "can_hold_electrons": 2}], "dopant's_own_levels": [{"shell": "d", "lies": "in the gap", "spin": "majority", "mean_eV": 1.79, "range_eV": [1.7, 1.88], "filled_percent": 100, "on_the_dopant_percent": 71}, {"shell": "d", "lies": "in the conduction band", "spin": "majority", "mean_eV": 4.14, "range_eV": [4.07, 4.17], "filled_percent": 0, "on_the_dopant_percent": 78}, {"shell": "d", "lies": "in the conduction band", "spin": "minority", "mean_eV": 5.31, "range_eV": [4.86, 5.76], "filled_percent": 0, "on_the_dopant_percent": 67}], "energies_looked_at_eV": [-1.1, 6.9], "notes": ["The cell's own gap is narrower than that between these edges, since other states lie between them."]}, "r²SCAN, a meta-GGA": {"k_mesh": "4×4×4, shifted off Γ", "spin": "It was started with a moment, and the array's moments are all parallel. An edge's level is the two spins' mean.", "outcome": "It gives no free carriers.", "moment_bohr_magnetons": {"cell": 2.0, "in_the_dopant's_sphere": 1.68, "in_its_neighbours'": 0.08}, "undoped_gap_eV": 2.006, "gap_change_eV": 0.169, "conduction_edge": {"shift_eV": 0.155, "weight_kept_percent": 94, "on_the_dopant_percent": 1.6, "minority_spin_over_majority_eV": 0.017}, "valence_edge": {"shift_eV": -0.014, "weight_kept_percent": 97, "on_the_dopant_percent": 0.3, "split_in_the_majority_spin_between": [{"shift_eV": -0.131, "weight_percent": 15}, {"shift_eV": 0.008, "weight_percent": 75}], "minority_spin_over_majority_eV": 0.015}, "gap_between_the_cell's_filled_and_empty_bands_at_the_k_points_run_eV": 0.275, "conduction_band_at_the_level_that_one_electron_for_each_dopant_would_reach": {"slope_over_the_undoped_band's": 0.83, "with_only_the_seven_nearest_put_down_to_the_array": 0.82, "with_the_array's_own_slowing": 0.78, "weight_kept_percent": 73, "on_the_dopant_percent": 14.0, "mostly_in_its_shell": "d", "on_the_replaced_atom_when_undoped_percent": 2.7}, "scattering_potential_for_electrons_eV_ang3": 39.0, "impurity_bands_in_the_gap": [{"spin": "majority", "mean_eV": 1.79, "range_eV": [1.68, 1.89], "filled_percent": 100, "on_the_dopant_percent": 73, "on_its_neighbours_percent": 16, "can_hold_electrons": 2}], "dopant's_own_levels": [{"shell": "d", "lies": "in the gap", "spin": "majority", "mean_eV": 1.79, "range_eV": [1.68, 1.89], "filled_percent": 100, "on_the_dopant_percent": 73}, {"shell": "d", "lies": "in the conduction band", "spin": "majority", "mean_eV": 2.73, "range_eV": [2.68, 2.77], "filled_percent": 0, "on_the_dopant_percent": 75}, {"shell": "d", "lies": "in the conduction band", "spin": "minority", "mean_eV": 4.0, "range_eV": [3.45, 4.61], "filled_percent": 0, "on_the_dopant_percent": 68}], "energies_looked_at_eV": [-1.1, 5.7], "notes": ["The cell's own gap is narrower than that between these edges, since other states lie between them."]}, "TASK, a meta-GGA made for band gaps": {"k_mesh": "4×4×4, shifted off Γ", "spin": "It was started with a moment, and the array's moments are all parallel. An edge's level is the two spins' mean.", "outcome": "It gives no free carriers.", "moment_bohr_magnetons": {"cell": 2.0, "in_the_dopant's_sphere": 1.8, "in_its_neighbours'": -0.04}, "undoped_gap_eV": 2.892, "gap_change_eV": 0.18, "conduction_edge": {"shift_eV": 0.166, "weight_kept_percent": 91, "on_the_dopant_percent": 3.1, "minority_spin_over_majority_eV": 0.015}, "valence_edge": {"shift_eV": -0.014, "weight_kept_percent": 97, "on_the_dopant_percent": 0.3, "split_in_the_majority_spin_between": [{"shift_eV": -0.138, "weight_percent": 14}, {"shift_eV": 0.011, "weight_percent": 76}], "minority_spin_over_majority_eV": 0.009}, "gap_between_the_cell's_filled_and_empty_bands_at_the_k_points_run_eV": 0.74, "impurity_bands_in_the_gap": [{"spin": "majority", "mean_eV": 1.92, "range_eV": [1.82, 2.01], "filled_percent": 100, "on_the_dopant_percent": 73, "on_its_neighbours_percent": 17, "can_hold_electrons": 2}, {"spin": "majority", "mean_eV": 2.78, "range_eV": [2.75, 2.8], "filled_percent": 0, "on_the_dopant_percent": 76, "on_its_neighbours_percent": 17, "can_hold_electrons": 1}], "dopant's_own_levels": [{"shell": "d", "lies": "in the gap", "spin": "majority", "mean_eV": 1.92, "range_eV": [1.82, 2.01], "filled_percent": 100, "on_the_dopant_percent": 73}, {"shell": "d", "lies": "in the gap", "spin": "majority", "mean_eV": 2.78, "range_eV": [2.75, 2.8], "filled_percent": 0, "on_the_dopant_percent": 76}, {"shell": "d", "lies": "in the conduction band", "spin": "minority", "mean_eV": 4.57, "range_eV": [4.15, 5.01], "filled_percent": 0, "on_the_dopant_percent": 72}, {"shell": "d", "lies": "in the conduction band", "spin": "majority", "mean_eV": 6.22, "range_eV": [5.86, 6.69], "filled_percent": 0, "on_the_dopant_percent": 37}], "energies_looked_at_eV": [-1.1, 6.6], "notes": ["The cell's own gap is narrower than that between these edges, since other states lie between them."]}, "LAK, a meta-GGA made for gaps and bonding": {"k_mesh": "4×4×4, shifted off Γ", "spin": "It was started with a moment, and the array's moments are all parallel. An edge's level is the two spins' mean.", "outcome": "It gives no free carriers.", "moment_bohr_magnetons": {"cell": 2.0, "in_the_dopant's_sphere": 1.71, "in_its_neighbours'": 0.09}, "undoped_gap_eV": 2.263, "gap_change_eV": 0.162, "conduction_edge": {"shift_eV": 0.15, "weight_kept_percent": 94, "on_the_dopant_percent": 1.7, "minority_spin_over_majority_eV": 0.021}, "valence_edge": {"shift_eV": -0.012, "weight_kept_percent": 97, "on_the_dopant_percent": 0.3, "split_in_the_majority_spin_between": [{"shift_eV": -0.13, "weight_percent": 16}, {"shift_eV": 0.01, "weight_percent": 75}], "minority_spin_over_majority_eV": 0.016}, "gap_between_the_cell's_filled_and_empty_bands_at_the_k_points_run_eV": 0.659, "scattering_potential_for_electrons_eV_ang3": 38.0, "impurity_bands_in_the_gap": [{"spin": "majority", "mean_eV": 1.66, "range_eV": [1.56, 1.76], "filled_percent": 100, "on_the_dopant_percent": 72, "on_its_neighbours_percent": 17, "can_hold_electrons": 2}], "dopant's_own_levels": [{"shell": "d", "lies": "in the gap", "spin": "majority", "mean_eV": 1.66, "range_eV": [1.56, 1.76], "filled_percent": 100, "on_the_dopant_percent": 72}, {"shell": "d", "lies": "in the conduction band", "spin": "majority", "mean_eV": 2.78, "range_eV": [2.74, 2.88], "filled_percent": 0, "on_the_dopant_percent": 75}, {"shell": "d", "lies": "in the conduction band", "spin": "minority", "mean_eV": 4.2, "range_eV": [3.68, 4.85], "filled_percent": 0, "on_the_dopant_percent": 69}], "energies_looked_at_eV": [-1.1, 5.9], "notes": ["The cell's own gap is narrower than that between these edges, since other states lie between them."]}, "agreement": "The methods agree on the number of free carriers. At the undoped lattice the gap widens in HSE06, r²SCAN, TASK and LAK."}, "run_times": ["PBEsol relaxation of a doped cell in VASP, 12 runs (28 to 56 atoms): 136 to 1,162 s each on 8 vCPUs (AMD EPYC, Intel Xeon).", "r²SCAN relaxation of a doped cell in VASP, 5 runs (28 to 56 atoms): 1,683 to 5,107 s each on 32 vCPUs (AMD EPYC, Intel Xeon).", "r²SCAN relaxation of a doped cell in VASP, 3 runs (28 atoms): 843 to 1,324 s each on 16 vCPUs (Intel Xeon).", "r²SCAN stress of the doped cell in VASP (56 atoms): 2,093 s on 32 vCPUs (AMD EPYC).", "r²SCAN stress of the undoped cell in VASP (56 atoms): 788 s on 32 vCPUs (AMD EPYC).", "r²SCAN bands of the doped cell in VASP (56 atoms): 2,538 s on 32 vCPUs (AMD EPYC).", "r²SCAN bands of the undoped cell in VASP (56 atoms): 653 s on 32 vCPUs (AMD EPYC).", "TASK bands of the doped cell in VASP (56 atoms): 2,019 s on 32 vCPUs (Intel Xeon).", "TASK bands of the undoped cell in VASP (56 atoms): 487 s on 32 vCPUs (AMD EPYC).", "LAK bands of the doped cell in VASP (56 atoms): 1,753 s on 32 vCPUs (Intel Xeon).", "LAK bands of the undoped cell in VASP (56 atoms): 460 s on 32 vCPUs (AMD EPYC).", "HSE06 bands of the doped cell in VASP (56 atoms): 5,385 s on 32 vCPUs (Intel Xeon).", "HSE06 bands of the undoped cell in VASP (56 atoms): 4,533 s on 32 vCPUs (AMD EPYC)."]}